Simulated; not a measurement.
{"formula": "Li2GeVO5", "space_group": "P4/nmm", "property": "dielectric response", "method": {"name": "r²SCAN+U (U = 1 eV on V) finite displacements for the vibrations and the Born charges, by forces and Berry phases, and HSE06 perturbation theory for the electronic permittivity, at 0 K, in its magnetic order and averaged over that order's domains", "program": "dft", "known_error": "In our tests of this method on magnetic insulators in which HSE06 gave a value, most of them with a U, the electronic permittivity was typically 5% from the measured one (12 crystals, whose mean errors reached 10%), and the static one typically 7% (15, many measured at room temperature, whose mean errors reached 21%)."}, "notes": ["Perturbation theory here doesn't take r²SCAN with spin, so the electronic permittivity is HSE06's, on the same structure.", "The indices and the reflectance, at normal incidence, hold well below the gap and above the vibrations, and the polarisability is by Clausius and Mossotti's relation. A single permittivity is a mean over directions, and the single index and the reflectance follow from the mean electronic permittivity. The principal indices are listed lowest first, and the birefringence is their spread.", "Tensors have x along a and y in the plane of a and b, and a Born tensor is that of the atom at its site's listed position, with a row for each direction of the field. An element's sites are numbered in the structure's order.", "The listed frequencies are harmonic, at Γ and transverse, with each degenerate set given once. Stability away from Γ wasn't calculated.", "The remaining notes are on the crystal's structure and ground state.", "r²SCAN+U can choose the wrong magnetic order, or give one to a crystal that really has none.", "A U can give moments to a compound with one d electron that really has none, as it does the metal SrVO₃, and VO₂, whose ions really pair."], "caution": "The crystal's structure or ground state is in some doubt; see the notes after the results.", "structure": {"origin_choice": 2, "cell": {"a": 6.508, "c": 4.511}, "sites": [["Li", "4d", 0, 0, 0], ["Ge", "2b", 0.75, 0.25, 0.5], ["V", "2c", 0.25, 0.25, 0.4046], ["O", "2c", 0.25, 0.25, 0.7672], ["O", "8i", 0.25, 0.5356, 0.2655]], "relaxed_in": "r²SCAN+U (U = 1 eV on V)", "starting_structure": "a calculated one from the Materials Project"}, "values": {"static_permittivity": 14.8, "electronic_permittivity": 3.32, "ionic_permittivity": 11.4, "refractive_index": 1.82, "principal_refractive_indices": [1.773, 1.845, 1.845], "birefringence": 0.072, "reflectance_below_the_gap": 0.085, "electronic_polarisability_Å3_per_formula_unit": 9.94, "static_permittivity_tensor": [[18.2, 0, 0], [0, 18.2, 0], [0, 0, 7.9]], "electronic_permittivity_tensor": [[3.41, 0, 0], [0, 3.41, 0], [0, 0, 3.14]], "born_charges_e": [{"site": "Li", "mean": 1.15, "tensor": [[1.03, 0.05, 0.07], [0.05, 1.03, 0.07], [0.04, 0.04, 1.37]]}, {"site": "Ge", "mean": 3.36, "tensor": [[3.9, 0, 0], [0, 3.9, 0], [0, 0, 2.29]]}, {"site": "V", "mean": 3.49, "tensor": [[3.75, 0, 0], [0, 3.75, 0], [0, 0, 2.97]]}, {"site": "O1", "mean": -1.49, "tensor": [[-0.93, 0, 0], [0, -0.93, 0], [0, 0, -2.62]]}, {"site": "O2", "mean": -1.91, "tensor": [[-1.28, 0, 0], [0, -3.11, -0.14], [0, -0.06, -1.35]]}], "infrared_active_frequencies_cm-1": [74, 206, 240, 303, 306, 344, 375, 435, 469, 501, 517, 730, 848, 929], "permittivity_that_each_adds": [6.92, 0.56, 0.05, 0.37, 0.03, 0.39, 0.45, 1.16, 0.4, 0.19, 0.13, 0.67, 0.01, 0.12], "other_optical_frequencies_cm-1": [143, 148, 150, 155, 210, 210, 235, 253, 345, 349, 405, 409, 431, 437, 462, 486, 495, 531, 726, 732, 809, 834, 921], "highest_polar_longitudinal_frequency_cm-1": 994}, "ground_state": {"method": "r²SCAN+U", "program": "dft", "energy_above_hull_meV_per_atom": 3, "magnetic_order": "antiferromagnetic", "kind_of_order_is_decided_in_this_method": false}, "notes_on_the_results": {"notes": ["Of the 11.4 that the ions add to the mean permittivity, 6.92 comes from the vibration at 74 cm⁻¹ (kinetic energy 49% O and 48% Li) and 1.16 from that at 435 cm⁻¹ (53% Li and 38% O). The polar vibrations' mean frequency, weighted by what each adds and taken over inverse squares, is 94 cm⁻¹.", "The lowest optical vibration's kinetic energy is 49% O and 48% Li, and the highest one's 76% O and 23% V.", "The structure's symmetry forbids piezoelectricity.", "For comparison, the crystal was relaxed again and calculated wholly in PBEsol, with a U of 2.4 eV on V. Its volume there is 0.1% larger. Its gap on the k-mesh is then 1.97 eV. That gives a mean electronic permittivity of 3.74 and no firm static one, with the lowest vibration at 65 cm⁻¹. That relaxation, and any run in PBEsol with phonons or Berry phases, count in this record's times, but not in its values.", "The remaining notes are on the crystal's structure and ground state.", "The magnetic order is undecided, since the lowest states are too close to rank with confidence.", "The gap depends on the order: in r²SCAN+U and on the same k-points, another state, with a net moment of 1.0 μB per formula unit, has a gap that is 0.28 eV narrower."]}, "run_times": {"this_property": ["r²SCAN+U finite-difference Γ-point phonons with their ground state (36 atoms, 54 k-points, spin-polarised): 6.1 min on 16 vCPUs (AMD EPYC).", "r²SCAN+U single point with Berry-phase polarisation, 19 runs (36 atoms, 112 k-points, spin-polarised): 19 to 85 s each on 16 vCPUs (AMD EPYC), summing to 19 min.", "HSE06 single point (36 atoms, 12 k-points, spin-polarised): 4.2 min on 16 vCPUs (AMD EPYC).", "HSE06 DFPT permittivity and Born charges with their ground state (36 atoms, 12 k-points, further k-points of its own for the field's response, spin-polarised): 5.0 min on 32 vCPUs (AMD EPYC).", "PBEsol+U single point, 3 runs (36 atoms, spin-polarised): from 15 s (24 k-points) to 64 s (108 k-points) on 4 vCPUs (Intel Xeon), summing to 1.7 min.", "PBEsol+U search for the lowest filling of the orbitals (36 atoms, 8 k-points, spin-polarised, light settings): 13 s on 4 vCPUs (Intel Xeon 6975P-C).", "PBEsol+U relaxation (36 atoms, 24 k-points, spin-polarised, 7 steps): 45 s on 4 vCPUs (AMD EPYC).", "PBEsol+U single point with band energies (36 atoms, 108 k-points, bands at 53 k-points, spin-polarised): 78 s on 4 vCPUs (Intel Xeon 6975P-C).", "PBEsol+U single point with band energies (36 atoms, 108 k-points, bands at 21 k-points, spin-polarised): 16 s on 16 vCPUs (AMD EPYC).", "PBEsol+U DFPT Γ-point phonons, permittivity and Born charges with their ground state (36 atoms, 54 k-points, further k-points of its own for the field's response, spin-polarised): 4.0 min on 16 vCPUs (AMD EPYC).", "Together these used 12 vCPU-hours."]}}